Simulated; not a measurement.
{"material": "amorphous SiO₂/largely crystalline HfO₂ with an oxide layer of 50% Lu and 50% Pm", "family": "dipole layers between amorphous silica and largely crystalline hafnia", "design": {"dopant": "Lu", "codopant": "Pm", "share": 50}, "added_cations_1e14_per_cm2": {"Lu": 3.63, "Pm": 3.63}, "method": "Learned potentials made this structure. NEP89 quenched the two films, and PET-MAD relaxed them, and then, with every mass set to 25 u, melted the middle of the stack at 5000 K, held it at 3200 K for 4.5 ps, cooled it to 1400 K in 9 ps and then to 100 K, and relaxed it. r²SCAN in our DFT code at 500 eV (PAW, Γ point, dipole correction) then relaxed it for up to 12 steps, towards 0.12 eV/Å. Atoms tagged 0 stayed where the potentials put them, and those tagged 2 moved as one body. The undoped stacks' and crystalline oxides' values were calculated beforehand in our DFT code, with the same PAW files. A threshold shift is the vacuum step of a blank, which is the same stack with a layer of HfO₂, less this stack's. The learned potential is poor for open 4f shells, so it melted La in place of Pm, and only the DFT relaxation tells the two apart. There Pm is trivalent, with its 4f electrons held in the core, so their levels are left out of the gap.", "check_against_measurements": "This method missed its check: for six elements, differences between mean shifts were 0.32 V off, where 0.25 was allowed and predicting no change gives 0.44. That supports a large change's direction, and not its size. The other quantities are unchecked. No measured shift was compared for Lu. No measured shift was compared for Pm.", "limits": "There is no silicon channel, gate metal or fixed charge, and the layer was put at the interface by hand. The potentials have no explicit long-range electrostatics. PET-MAD's energies favour large dipoles more than r²SCAN's do, so it probably exaggerates differences between layers. The slab's free faces can set its gap. The melt's height is fixed by an assumed volume for each oxide, which the added thickness mostly repeats.", "note": "This is one small glass. Its step scatters from glass to glass by 0.6 to 1.2 V, depending on the layer, so only the mean of many is a prediction. A state's shares are as our DFT code divides it among the atoms, and another division would give other shares.", "caution": "Some of these results are doubtful; see the notes after them.", "zero_of_the_shifts": "The blank only adds HfO₂ to HfO₂, which should shift nothing, yet its vacuum step lies 0.26 ± 0.05 V from that of the stack with no layer, for an unknown cause. So the zero of these shifts is unsure by about that much, and those from the blank were mostly more negative than the measured ones.", "threshold_shift_of_all_cells_V": {"mean": -0.48, "standard_error": 0.073, "cells": 127, "mean_from_the_stack_with_no_layer": -0.215}, "r2SCAN": {"vacuum_step_hafnia_less_silica_eV": -1.308, "slab_gap_eV": 4.267, "highest_filled_state_shares": {"O": 0.95, "Si": 0.0, "Hf": 0.05, "Lu": 0.0, "Pm": 0.0}, "lowest_empty_state_shares": {"O": 0.49, "Si": 0.01, "Hf": 0.38, "Lu": 0.01, "Pm": 0.11}, "threshold_shift_V": -0.636, "largest_force_left_eV_per_angstrom": 0.031, "dopants": {"Lu": {"effective_coordination_number": 5.42, "oxygen_bond_angstrom": 2.196, "share_of_its_oxygens_on_Si": 0.39, "share_of_its_oxygens_on_Hf": 0.61}, "Pm": {"effective_coordination_number": 5.55, "oxygen_bond_angstrom": 2.382, "share_of_its_oxygens_on_Si": 0.33, "share_of_its_oxygens_on_Hf": 0.61}}, "Si_O_Si_bridges": 42, "oxygens_on_one_Si": 12, "O_O_bonds": 0}, "structure_from_the_learned_potentials": {"cell_angstrom": [10.5, 10.5, 29.0], "elements": "O O O O O Si Si O Si Si Si Si O O O O O O Si O O O Si O Si Si O Si Si O O O O O O Si O O O O Si O O O O Si Si Si O O O Si Si Si O O O O O O O Si O O O Si O O Si Si O O Hf Hf O Hf Hf O Hf O O O O O Hf O O O O Hf O O Hf Hf Hf Hf Hf O Hf O O Hf Hf O O O O O O O O Hf O O Hf O Hf O O O O O Hf O O Hf O O O O O Hf O O O O Hf O Hf O O O Hf O O Lu Lu Pm O Lu Pm O O Pm O Pm O O O O O O O Lu", "tags": "11100010101011010011110001001100010111001110101101010011110111000111000021212112221112111112212111112221211122222222222121111112212221112112122211111111111111111111", "positions_angstrom": [[7.27, 0.688, 9.444], [1.236, 7.867, 9.494], [8.253, 10.151, 12.701], [3.056, 2.138, 5.122], [9.836, 2.84, 7.415], [6.588, 8.017, 8.372], [9.747, 6.974, 12.105], [6.633, 6.939, 7.168], [2.751, 8.248, 9.147], [5.746, 5.693, 6.68], [6.502, 3.7, 12.115], [9.728, 3.36, 5.861], [9.268, 9.691, 10.255], [4.103, 6.433, 14.116], [7.892, 8.933, 8.217], [2.513, 0.639, 10.931], [4.562, 0.267, 6.29], [6.863, 2.815, 7.355], [6.88, 6.538, 11.225], [10.085, 7.761, 15.504], [6.846, 2.126, 11.622], [6.568, 7.258, 9.807], [1.737, 2.535, 5.956], [1.404, 1.349, 7.032], [3.181, 6.99, 6.535], [0.952, 6.263, 9.797], [0.522, 5.616, 8.364], [4.098, 9.515, 7.156], [9.546, 9.839, 11.83], [6.867, 6.515, 14.488], [2.936, 9.624, 8.308], [5.341, 8.984, 8.045], [10.031, 4.957, 5.986], [10.326, 8.497, 12.33], [1.696, 6.51, 6.134], [1.11, 1.444, 11.085], [3.554, 8.603, 10.516], [1.659, 1.847, 14.556], [3.284, 7.019, 8.17], [5.412, 4.876, 8.041], [3.677, 10.056, 11.253], [0.53, 1.712, 9.578], [7.322, 3.54, 13.506], [1.871, 3.975, 6.724], [7.071, 4.922, 11.156], [6.883, 3.196, 5.76], [1.377, 3.182, 13.627], [4.292, 9.86, 14.237], [3.531, 8.483, 6.034], [1.262, 2.785, 12.032], [0.426, 2.668, 5.0], [5.537, 7.121, 13.836], [5.512, 3.273, 8.155], [0.095, 1.511, 7.988], [10.112, 6.271, 10.702], [8.136, 7.179, 11.997], [2.466, 4.37, 13.762], [2.2, 5.666, 10.612], [6.562, 4.777, 5.631], [3.57, 9.621, 12.804], [0.109, 0.557, 12.004], [8.469, 10.207, 8.97], [9.449, 0.382, 7.89], [4.343, 6.039, 5.955], [8.344, 2.953, 5.153], [6.149, 1.366, 10.366], [5.098, 0.259, 10.894], [5.563, 6.885, 12.175], [0.892, 5.282, 6.826], [4.426, 1.811, 5.913], [4.299, 2.592, 7.336], [5.72, 2.302, 5.065], [7.357, 1.792, 23.57], [1.834, 5.234, 18.525], [2.104, 0.649, 23.989], [0.496, 8.204, 19.755], [3.856, 1.799, 23.569], [3.866, 4.622, 18.321], [2.175, 0.256, 18.572], [2.101, 5.903, 23.997], [0.354, 3.052, 21.991], [9.104, 8.342, 23.938], [6.537, 1.149, 16.674], [0.184, 4.006, 17.958], [3.721, 2.939, 19.829], [5.609, 0.649, 23.992], [5.496, 1.836, 19.81], [2.426, 7.009, 19.366], [2.216, 4.33, 20.272], [7.257, 2.863, 19.962], [2.291, 1.602, 19.958], [0.351, 5.578, 22.182], [3.852, 7.053, 23.567], [8.338, 0.77, 17.276], [9.104, 9.71, 22.46], [5.716, 5.477, 18.644], [7.284, 8.35, 19.8], [5.65, 9.544, 20.305], [9.068, 5.12, 18.546], [7.729, 6.722, 18.609], [9.102, 5.901, 24.0], [0.353, 1.795, 23.57], [5.605, 9.714, 22.464], [8.272, 1.399, 19.16], [5.604, 5.905, 23.996], [2.087, 9.45, 20.336], [5.48, 7.091, 19.759], [8.815, 4.273, 20.304], [7.356, 0.327, 22.172], [5.603, 3.091, 23.944], [9.105, 3.087, 23.952], [2.103, 9.716, 22.461], [2.101, 8.344, 23.933], [0.353, 8.304, 21.98], [7.354, 7.05, 23.569], [0.353, 0.331, 22.174], [9.104, 4.46, 22.477], [7.363, 3.05, 21.991], [5.6, 8.345, 23.939], [9.002, 5.532, 16.396], [3.855, 8.305, 21.981], [3.169, 9.962, 15.391], [0.133, 5.892, 15.264], [0.041, 6.37, 19.062], [7.258, 9.409, 18.058], [0.489, 2.775, 16.362], [8.838, 10.056, 15.731], [7.359, 8.299, 21.982], [3.853, 5.577, 22.184], [3.776, 9.456, 18.336], [3.857, 0.331, 22.176], [5.604, 4.465, 22.474], [2.106, 3.09, 23.944], [4.933, 3.486, 15.445], [3.719, 1.487, 17.816], [0.862, 0.988, 17.106], [0.352, 7.052, 23.566], [5.597, 4.28, 20.351], [3.853, 8.264, 19.918], [9.103, 0.644, 23.99], [0.123, 3.795, 14.55], [7.356, 5.577, 22.183], [2.101, 4.463, 22.473], [3.856, 3.052, 21.987], [5.058, 0.782, 14.243], [5.466, 0.295, 18.395], [3.674, 5.122, 15.838], [7.05, 4.215, 15.666], [5.472, 8.69, 14.372], [3.655, 1.873, 15.713], [7.358, 1.108, 14.062], [5.562, 5.98, 16.742], [10.327, 6.121, 13.316], [7.853, 7.852, 16.198], [8.933, 2.356, 16.185], [0.741, 9.66, 15.517], [4.932, 3.927, 12.196], [2.334, 3.502, 16.54], [5.456, 2.619, 9.611], [1.738, 6.062, 16.476], [7.209, 4.068, 18.212], [0.747, 9.204, 18.079], [9.152, 8.985, 20.217], [3.511, 5.393, 12.22]]}, "structure_after_r2SCAN": {"cell_angstrom": [10.5, 10.5, 29.0], "elements": "O O O O O Si Si O Si Si Si Si O O O O O O Si O O O Si O Si Si O Si Si O O O O O O Si O O O O Si O O O O Si Si Si O O O Si Si Si O O O O O O O Si O O O Si O O Si Si O O Hf Hf O Hf Hf O Hf O O O O O Hf O O O O Hf O O Hf Hf Hf Hf Hf O Hf O O Hf Hf O O O O O O O O Hf O O Hf O Hf O O O O O Hf O O Hf O O O O O Hf O O O O Hf O Hf O O O Hf O O Lu Lu Pm O Lu Pm O O Pm O Pm O O O O O O O Lu", "tags": "11100010101011010011110001001100010111001110101101010011110111000111000021212112221112111112212111112221211122222222222121111112212221112112122211111111111111111111", "positions_angstrom": [[7.228, 0.696, 9.428], [1.191, 7.918, 9.417], [8.151, 10.281, 12.701], [3.056, 2.138, 5.122], [9.836, 2.84, 7.415], [6.588, 8.017, 8.372], [9.698, 7.082, 12.084], [6.633, 6.939, 7.168], [2.727, 8.246, 9.128], [5.746, 5.693, 6.68], [6.416, 3.705, 12.125], [9.728, 3.36, 5.861], [9.212, 9.737, 10.277], [3.992, 6.489, 14.075], [7.892, 8.933, 8.217], [2.455, 0.637, 10.929], [4.562, 0.267, 6.29], [6.863, 2.815, 7.355], [6.836, 6.563, 11.244], [9.891, 7.8, 15.455], [6.77, 2.134, 11.638], [6.551, 7.25, 9.804], [1.737, 2.535, 5.956], [1.404, 1.349, 7.032], [3.181, 6.99, 6.535], [0.884, 6.336, 9.772], [0.522, 5.616, 8.364], [4.098, 9.515, 7.156], [9.449, 9.95, 11.855], [6.758, 6.558, 14.472], [2.936, 9.624, 8.308], [5.341, 8.984, 8.045], [10.031, 4.957, 5.986], [10.232, 8.606, 12.362], [1.696, 6.51, 6.134], [1.07, 1.475, 11.069], [3.511, 8.59, 10.503], [1.491, 1.894, 14.479], [3.284, 7.019, 8.17], [5.412, 4.876, 8.041], [3.62, 10.051, 11.229], [0.518, 1.736, 9.56], [7.171, 3.517, 13.552], [1.871, 3.975, 6.724], [7.033, 4.941, 11.213], [6.883, 3.196, 5.76], [1.264, 3.239, 13.553], [4.152, 9.886, 14.211], [3.531, 8.483, 6.034], [1.224, 2.854, 11.956], [0.426, 2.668, 5.0], [5.429, 7.179, 13.821], [5.512, 3.273, 8.155], [0.095, 1.511, 7.988], [10.036, 6.407, 10.658], [8.077, 7.224, 12.022], [2.395, 4.384, 13.734], [2.12, 5.75, 10.6], [6.562, 4.777, 5.631], [3.506, 9.58, 12.765], [0.033, 0.65, 11.995], [8.445, 10.224, 8.966], [9.449, 0.382, 7.89], [4.343, 6.039, 5.955], [8.344, 2.953, 5.153], [6.108, 1.362, 10.366], [5.04, 0.258, 10.862], [5.504, 6.936, 12.165], [0.892, 5.282, 6.826], [4.426, 1.811, 5.913], [4.299, 2.592, 7.336], [5.72, 2.302, 5.065], [7.113, 1.806, 23.438], [1.598, 5.283, 18.416], [1.86, 0.662, 23.857], [0.263, 8.24, 19.636], [3.612, 1.812, 23.437], [3.641, 4.703, 18.196], [1.951, 0.323, 18.482], [1.857, 5.916, 23.865], [0.11, 3.066, 21.858], [8.86, 8.356, 23.806], [6.325, 1.144, 16.533], [-0.059, 4.07, 17.791], [3.495, 2.97, 19.682], [5.365, 0.662, 23.86], [5.269, 1.871, 19.697], [2.177, 7.055, 19.269], [1.982, 4.348, 20.135], [7.021, 2.903, 19.83], [2.061, 1.641, 19.876], [0.108, 5.591, 22.05], [3.608, 7.066, 23.435], [8.126, 0.815, 17.15], [8.861, 9.723, 22.328], [5.5, 5.519, 18.519], [7.05, 8.388, 19.662], [5.418, 9.58, 20.172], [8.841, 5.162, 18.424], [7.509, 6.771, 18.48], [8.858, 5.914, 23.868], [0.109, 1.809, 23.438], [5.361, 9.727, 22.332], [8.008, 1.416, 19.04], [5.36, 5.918, 23.864], [1.844, 9.496, 20.206], [5.238, 7.142, 19.604], [8.575, 4.303, 20.174], [7.112, 0.341, 22.04], [5.359, 3.104, 23.812], [8.861, 3.1, 23.82], [1.859, 9.73, 22.328], [1.857, 8.357, 23.801], [0.109, 8.317, 21.848], [7.111, 7.063, 23.437], [0.109, 0.344, 22.042], [8.86, 4.473, 22.345], [7.119, 3.064, 21.859], [5.356, 8.358, 23.807], [8.757, 5.61, 16.294], [3.611, 8.318, 21.848], [2.974, 10.004, 15.313], [-0.056, 5.945, 15.21], [-0.199, 6.407, 18.962], [7.045, 9.423, 17.913], [0.273, 2.806, 16.227], [8.671, 10.088, 15.653], [7.115, 8.313, 21.85], [3.609, 5.59, 22.052], [3.544, 9.516, 18.222], [3.613, 0.344, 22.044], [5.36, 4.478, 22.342], [1.862, 3.103, 23.812], [4.769, 3.528, 15.429], [3.495, 1.558, 17.75], [0.611, 1.026, 17.018], [0.108, 7.065, 23.434], [5.367, 4.315, 20.215], [3.614, 8.304, 19.789], [8.859, 0.657, 23.858], [-0.019, 3.859, 14.427], [7.112, 5.59, 22.051], [1.857, 4.476, 22.341], [3.612, 3.066, 21.855], [4.906, 0.814, 14.176], [5.257, 0.33, 18.278], [3.486, 5.16, 15.768], [6.843, 4.351, 15.607], [5.352, 8.732, 14.402], [3.479, 1.925, 15.628], [7.175, 1.176, 14.068], [5.384, 6.023, 16.625], [10.347, 6.213, 13.254], [7.708, 7.882, 16.145], [8.678, 2.412, 16.025], [0.548, 9.663, 15.579], [4.848, 3.945, 12.159], [2.111, 3.53, 16.465], [5.437, 2.627, 9.609], [1.551, 6.121, 16.391], [6.988, 4.098, 18.066], [0.548, 9.217, 17.936], [8.92, 9.024, 20.083], [3.436, 5.431, 12.193]]}, "notes_on_the_results": {"known_limit": "Where our DFT code holds a lanthanide's 4f shell in the core, it uses pslibrary's PAW files with an added f projector. That projector was set by agreement with VASP, so a repeat in VASP isn't wholly independent. "}, "run_times": ["melt and quench of 2 cells with the learned potential PET-MAD, 64 runs (164 atoms): 2,799 to 5,466 s each on 4 vCPUs (AMD EPYC, Intel Xeon).", "r²SCAN relaxation in our DFT code, 128 runs (164 atoms): 192 to 1,588 s each on 16 vCPUs (AMD EPYC, Intel Xeon).", "HSE06 single point in our DFT code, 4 runs (164 atoms): 889 to 1,066 s each on 16 vCPUs (Intel Xeon)."]}